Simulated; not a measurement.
{"formula": "SrIrGa", "space_group": "P-6m2", "property": "relaxed structure and formation energy", "method": {"name": "r²SCAN", "program": "our DFT code", "known_error": "On alloys and other crystals with few anions or none in our tests, it missed measured formation enthalpies by 0.05 eV per atom and volumes by 1.5% on average. Its competing phases and elements may have used any of our builds. Put on one zero, their energies agreed within 0.13 meV per atom in nine of ten, but about one magnetic run in fifty ended in another state."}, "notes": ["A learned potential took the relaxation's first steps, and DFT finished it. No distortion of lower symmetry was looked for, except any that an order of spins or orbitals brings, so the crystal may be unstable against one.", "The values with spin–orbit coupling rest on a further run, with no atom moved. All the others leave it out. In our tests on six compounds, our DFT code and VASP differed by 0.01 eV per atom on average in the coupling's effect on the formation energy.", "The hull is built from a list of measured and predicted phases of these elements, in the same method. Most of those were relaxed by a learned potential and then loosely by DFT, which in a few left the potential's cell as it was.", "In our tests the cohesive energies of 22 transition metals missed by 0.4 eV per atom on average, and a compound carries its elements' errors in proportion.", "The states at the Fermi level are averaged over about 0.1 eV.", "The formation energy is relative to fcc Sr (ferromagnetic in r²SCAN, unlike the real metal; the moments lower that metal by about 8 meV per Sr atom), fcc Ir and α-Ga."], "values": {"formation_energy_eV_per_atom": -0.55, "energy_above_hull_meV_per_atom": 58, "cohesive_energy_eV_per_atom": 4.47, "band_gap_eV": 0.0, "states_at_fermi_level_per_eV_per_atom": 0.39, "unenhanced_sommerfeld_coefficient_mJ_per_K2_per_mol_of_atoms": 0.92, "density_g_per_cm3": 8.17, "volume_Å3_per_atom": 23.68, "magnetic_order": "none", "formation_energy_with_spin_orbit_eV_per_atom": -0.526, "band_gap_with_spin_orbit_eV": 0.0, "states_at_fermi_level_with_spin_orbit_per_eV_per_atom": 0.4, "dimensions_of_bonding": 3, "is_polar": false, "nearest_neighbours_Å": {"Ir–Ga": 2.44, "Sr–Ir": 3.35}, "neighbours": {"Sr": "6 Ir at 3.35 Å and 6 Ga at 3.35 Å", "Ir": "3 Ga at 2.44 Å and 6 Sr at 3.35 Å", "Ga": "3 Ir at 2.44 Å and 6 Sr at 3.35 Å"}, "lowest_mixture_of_other_formulas": [{"formula": "SrIr2Ga2", "space_group": "Fddd", "share_of_atoms": 0.556, "formation_energy_eV_per_atom": -0.674, "structure_is_by_analogy": true}, {"formula": "Sr2IrGa", "space_group": "R3m", "share_of_atoms": 0.444, "formation_energy_eV_per_atom": -0.507, "structure_is_from": "OQMD"}], "energy_above_that_mixture_meV_per_atom": 50}, "structure": {"cell": {"a": 4.221, "c": 4.604}, "sites": [["Sr", "1a", 0, 0, 0], ["Ir", "1d", "1/3", "2/3", 0.5], ["Ga", "1f", "2/3", "1/3", 0.5]], "relaxed_in": "r²SCAN", "before_relaxation": {"source": "a calculated one from the Alexandria database", "space_group": "P-6m2", "cell": {"a": 4.268, "c": 4.608}, "sites": [["Sr", "1a", 0, 0, 0], ["Ir", "1d", "1/3", "2/3", 0.5], ["Ga", "1f", "2/3", "1/3", 0.5]]}}, "notes_on_the_results": {"notes": ["The crystal lies 58 meV per atom above another structure of this formula, one from OQMD in space group P4/nmm. That structure has a formation energy of −0.608 eV per atom and 23.8 Å³ per atom, and is listed with 6 atoms in its primitive cell. On its own mesh of k-points, that structure's gap is zero in r²SCAN.", "No lower state came from starting with parallel or opposed spins."]}, "run_times": {"relaxation_and_ground_state": ["The learned potential PET-MAD, first guess at the structure, which DFT may not use (3 atoms): 13 s on 4 vCPUs (AMD EPYC).", "Our DFT code, r²SCAN single point, 10 runs: from 7 s (3 atoms, 648 k-points, light settings) to 23 s (6 atoms, 400 k-points, spin-polarised, light settings) on 4 vCPUs (Intel Xeon), summing to 2.2 min.", "Our DFT code, r²SCAN relaxation (3 atoms, 648 k-points, 4 steps): 12 s on 4 vCPUs (Intel Xeon).", "Our DFT code, r²SCAN relaxation (3 atoms, 3,840 k-points, 5 steps): 17 s on 16 vCPUs (Intel Xeon).", "Our DFT code, r²SCAN single point with band energies (3 atoms, 900 k-points, bands at 248 k-points): 15 s on 4 vCPUs (Intel Xeon).", "Our DFT code, r²SCAN single point with density of states (3 atoms, 2,548 k-points): 26 s on 4 vCPUs (Intel Xeon).", "Our DFT code, r²SCAN+SOC single point with density of states (3 atoms, 2,548 k-points): 25 s on 16 vCPUs (Intel Xeon).", "Together these used 25 vCPU-minutes."]}}